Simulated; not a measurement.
{"formula": "La2MgTiO6", "space_group": "P2_1/c", "property": "permittivity and refractive index", "units": {}, "notes": ["The starting structure is a measured one from the Crystallography Open Database, with 20 atoms in the primitive cell.", "A method without structure_from relaxed the crystal itself. Its time sums all of its runs on this crystal, with any search of magnetic orders. A method with structure_from starts from that ground state, whose runs its time leaves out, and so does one with relaxed_again_from, which then relaxes the crystal by its own method. Runs on elements and free atoms, which many crystals share, are mostly left out too. Machines differ, so like runs' times can differ severalfold. K-points are counted before symmetry."], "notes_on_several_methods": [{"methods": ["B3LYP", "HSE06", "HSE06+D3", "HSEsol", "PBE0", "r²SCAN0", "r²SCANh"], "note": "The force constants come from a coarser k-mesh than usual, and are corrected by the change that r²SCAN shows between the two."}], "caution": "Some of these results are doubtful; see the notes after them.", "calculated": {"the local density approximation": [{"method": "LDA", "program": "our DFT code", "structure_from": "LDA", "calculation": "the dielectric response", "qualified_as": {"refractive index": "of the electrons alone, at long wavelengths", "birefringence": "of the electrons alone, at long wavelengths; in size"}, "values": {"static permittivity": 30.7, "electronic permittivity": 5.28, "refractive index": 2.3, "birefringence": 0.0327}, "details": {"static permittivity": "a mean over directions, with 29.5 along a, 31.9 across it in the plane of a and b, and 30.6 normal to that of the calculated P2_1/c cell", "electronic permittivity": "a mean over directions, with 5.36 along a, 5.24 across it in the plane of a and b, and 5.23 normal to that of the calculated P2_1/c cell", "refractive index": "a mean over directions, with 2.31 along a, 2.29 across it in the plane of a and b, and 2.29 normal to that of the calculated P2_1/c cell"}, "vCPU_hours": 0.51, "longest_run": "Our DFT code, LDA DFPT Γ-point phonons, permittivity and Born charges with their ground state (20 atoms, 36 k-points, 144-point k-mesh for the field's response in a reduced basis): 1.9 min on 16 vCPUs (AMD EPYC)"}], "GGAs": [{"method": "BLYP", "program": "our DFT code", "structure_from": "BLYP", "calculation": "the dielectric response", "qualified_as": {"refractive index": "of the electrons alone, at long wavelengths", "birefringence": "of the electrons alone, at long wavelengths; in size"}, "values": {"static permittivity": 39.4, "electronic permittivity": 5.06, "refractive index": 2.25, "birefringence": 0.0341}, "details": {"static permittivity": "a mean over directions, with 39.1 along a, 39 across it in the plane of a and b, and 40.1 normal to that of the calculated P2_1/c cell", "electronic permittivity": "a mean over directions, with 5.12 along a, 5.05 across it in the plane of a and b, and 5.01 normal to that of the calculated P2_1/c cell", "refractive index": "a mean over directions, with 2.26 along a, 2.25 across it in the plane of a and b, and 2.24 normal to that of the calculated P2_1/c cell"}, "vCPU_hours": 0.84, "longest_run": "Our DFT code, BLYP DFPT Γ-point phonons, permittivity and Born charges with their ground state (20 atoms, 36 k-points, 144-point k-mesh for the field's response in a reduced basis): 3.1 min on 16 vCPUs (AMD EPYC)"}, {"method": "PBE", "program": "our DFT code", "structure_from": "PBE", "calculation": "the dielectric response", "qualified_as": {"refractive index": "of the electrons alone, at long wavelengths", "birefringence": "of the electrons alone, at long wavelengths; in size"}, "values": {"static permittivity": 36.4, "electronic permittivity": 5.18, "refractive index": 2.28, "birefringence": 0.0352}, "details": {"static permittivity": "a mean over directions, with 35.8 along a, 36.6 across it in the plane of a and b, and 36.8 normal to that of the calculated P2_1/c cell", "electronic permittivity": "a mean over directions, with 5.26 along a, 5.17 across it in the plane of a and b, and 5.13 normal to that of the calculated P2_1/c cell", "refractive index": "a mean over directions, with 2.29 along a, 2.27 across it in the plane of a and b, and 2.26 normal to that of the calculated P2_1/c cell"}, "vCPU_hours": 0.7, "longest_run": "Our DFT code, PBE DFPT Γ-point phonons, permittivity and Born charges with their ground state (20 atoms, 36 k-points, 144-point k-mesh for the field's response in a reduced basis): 2.6 min on 16 vCPUs (AMD EPYC)"}, {"method": "PBEsol", "program": "our DFT code", "structure_from": "PBEsol", "calculation": "the dielectric response", "qualified_as": {"refractive index": "of the electrons alone, at long wavelengths", "birefringence": "of the electrons alone, at long wavelengths; in size"}, "values": {"static permittivity": 32.5, "electronic permittivity": 5.26, "refractive index": 2.29, "birefringence": 0.0343}, "details": {"static permittivity": "a mean over directions, with 31.7 along a, 33.2 across it in the plane of a and b, and 32.6 normal to that of the calculated P2_1/c cell", "electronic permittivity": "a mean over directions, with 5.34 along a, 5.24 across it in the plane of a and b, and 5.21 normal to that of the calculated P2_1/c cell", "refractive index": "a mean over directions, with 2.31 along a, 2.29 across it in the plane of a and b, and 2.28 normal to that of the calculated P2_1/c cell"}, "vCPU_hours": 0.66, "longest_run": "Our DFT code, PBEsol DFPT Γ-point phonons, permittivity and Born charges with their ground state (20 atoms, 36 k-points, 144-point k-mesh for the field's response in a reduced basis): 2.5 min on 16 vCPUs (AMD EPYC)"}, {"method": "revPBE", "program": "our DFT code", "structure_from": "revPBE", "calculation": "the dielectric response", "qualified_as": {"refractive index": "of the electrons alone, at long wavelengths", "birefringence": "of the electrons alone, at long wavelengths; in size"}, "values": {"static permittivity": 39.7, "electronic permittivity": 5.15, "refractive index": 2.27, "birefringence": 0.0372}, "details": {"static permittivity": "a mean over directions, with 39.3 along a, 39.4 across it in the plane of a and b, and 40.5 normal to that of the calculated P2_1/c cell", "electronic permittivity": "a mean over directions, with 5.22 along a, 5.13 across it in the plane of a and b, and 5.09 normal to that of the calculated P2_1/c cell", "refractive index": "a mean over directions, with 2.29 along a, 2.27 across it in the plane of a and b, and 2.26 normal to that of the calculated P2_1/c cell"}, "vCPU_hours": 1.1, "longest_run": "Our DFT code, revPBE DFPT Γ-point phonons, permittivity and Born charges with their ground state (20 atoms, 36 k-points, 144-point k-mesh for the field's response in a reduced basis): 4.0 min on 16 vCPUs (Intel Xeon)"}, {"method": "RPBE", "program": "our DFT code", "structure_from": "RPBE", "calculation": "the dielectric response", "qualified_as": {"refractive index": "of the electrons alone, at long wavelengths", "birefringence": "of the electrons alone, at long wavelengths; in size"}, "values": {"static permittivity": 41.3, "electronic permittivity": 5.14, "refractive index": 2.27, "birefringence": 0.038}, "details": {"static permittivity": "a mean over directions, with 40.8 along a, 40.8 across it in the plane of a and b, and 42.2 normal to that of the calculated P2_1/c cell", "electronic permittivity": "a mean over directions, with 5.21 along a, 5.12 across it in the plane of a and b, and 5.08 normal to that of the calculated P2_1/c cell", "refractive index": "a mean over directions, with 2.28 along a, 2.26 across it in the plane of a and b, and 2.25 normal to that of the calculated P2_1/c cell"}, "vCPU_hours": 1.2, "longest_run": "Our DFT code, RPBE DFPT Γ-point phonons, permittivity and Born charges with their ground state (20 atoms, 36 k-points, 144-point k-mesh for the field's response in a reduced basis): 4.3 min on 16 vCPUs (Intel Xeon)"}], "GGAs with dispersion forces": [{"method": "PBE+D3", "program": "our DFT code", "structure_from": "PBE+D3", "calculation": "the dielectric response", "qualified_as": {"refractive index": "of the electrons alone, at long wavelengths", "birefringence": "of the electrons alone, at long wavelengths; in size"}, "values": {"static permittivity": 32.9, "electronic permittivity": 5.21, "refractive index": 2.28, "birefringence": 0.0339}, "details": {"static permittivity": "a mean over directions, with 32 along a, 33.8 across it in the plane of a and b, and 33 normal to that of the calculated P2_1/c cell", "electronic permittivity": "a mean over directions, with 5.29 along a, 5.18 across it in the plane of a and b, and 5.15 normal to that of the calculated P2_1/c cell", "refractive index": "a mean over directions, with 2.3 along a, 2.28 across it in the plane of a and b, and 2.27 normal to that of the calculated P2_1/c cell"}, "vCPU_hours": 0.95, "longest_run": "Our DFT code, PBE+D3 DFPT Γ-point phonons, permittivity and Born charges with their ground state (20 atoms, 36 k-points, 144-point k-mesh for the field's response in a reduced basis): 3.5 min on 16 vCPUs (AMD EPYC)"}, {"method": "revPBE+D3", "program": "our DFT code", "structure_from": "revPBE+D3", "calculation": "the dielectric response", "qualified_as": {"refractive index": "of the electrons alone, at long wavelengths", "birefringence": "of the electrons alone, at long wavelengths; in size"}, "values": {"static permittivity": 32.4, "electronic permittivity": 5.19, "refractive index": 2.28, "birefringence": 0.0342}, "details": {"static permittivity": "a mean over directions, with 31.4 along a, 33.4 across it in the plane of a and b, and 32.4 normal to that of the calculated P2_1/c cell", "electronic permittivity": "a mean over directions, with 5.27 along a, 5.15 across it in the plane of a and b, and 5.14 normal to that of the calculated P2_1/c cell", "refractive index": "a mean over directions, with 2.3 along a, 2.27 across it in the plane of a and b, and 2.27 normal to that of the calculated P2_1/c cell"}, "vCPU_hours": 0.64, "longest_run": "Our DFT code, revPBE+D3 DFPT Γ-point phonons, permittivity and Born charges with their ground state (20 atoms, 36 k-points, 144-point k-mesh for the field's response in a reduced basis): 2.4 min on 16 vCPUs (AMD EPYC)"}], "meta-GGAs": [{"method": "r²SCAN", "program": "our DFT code", "structure_from": "r²SCAN", "calculation": "the dielectric response", "qualified_as": {"refractive index": "of the electrons alone, at long wavelengths", "birefringence": "of the electrons alone, at long wavelengths; in size"}, "values": {"static permittivity": 32.0, "electronic permittivity": 4.81, "refractive index": 2.19, "birefringence": 0.0326}, "details": {"static permittivity": "a mean over directions, with 30.9 along a, 33.4 across it in the plane of a and b, and 31.7 normal to that of the calculated P2_1/c cell", "electronic permittivity": "a mean over directions, with 4.89 along a, 4.78 across it in the plane of a and b, and 4.76 normal to that of the calculated P2_1/c cell", "refractive index": "a mean over directions, with 2.21 along a, 2.19 across it in the plane of a and b, and 2.18 normal to that of the calculated P2_1/c cell"}, "vCPU_hours": 3.4, "longest_run": "Our DFT code, r²SCAN DFPT Γ-point phonons, permittivity and Born charges with their ground state (20 atoms, 36 k-points, 144-point k-mesh for the field's response in a reduced basis): 13 min on 16 vCPUs (Intel Xeon)"}, {"method": "r²SCAN", "program": "VASP 6.6.1", "structure_from": "r²SCAN", "calculation": "the dielectric response", "qualified_as": {"refractive index": "of the electrons alone, at long wavelengths", "birefringence": "of the electrons alone, at long wavelengths; in size"}, "notes": ["VASP calculated the response to a field from finite fields, and the vibrations at Γ from displacements in r²SCAN, for the crystal as our DFT code relaxed it."], "values": {"static permittivity": 32.2, "electronic permittivity": 4.78, "refractive index": 2.19, "birefringence": 0.0323}, "details": {"static permittivity": "a mean over directions, with 31.1 along a, 33.6 across it in the plane of a and b, and 31.8 normal to that of the calculated P2_1/c cell", "electronic permittivity": "a mean over directions, with 4.86 along a, 4.75 across it in the plane of a and b, and 4.73 normal to that of the calculated P2_1/c cell", "refractive index": "a mean over directions, with 2.2 along a, 2.18 across it in the plane of a and b, and 2.18 normal to that of the calculated P2_1/c cell"}}, {"method": "r²SCAN", "program": "our DFT code", "structure_from": "r²SCAN+rVV10", "calculation": "the dielectric response", "qualified_as": {"refractive index": "of the electrons alone, at long wavelengths", "birefringence": "of the electrons alone, at long wavelengths; in size"}, "values": {"electronic permittivity": 4.82, "refractive index": 2.2, "birefringence": 0.0323}, "details": {"electronic permittivity": "a mean over directions, with 4.91 along a, 4.79 across it in the plane of a and b, and 4.78 normal to that of the calculated P2_1/c cell", "refractive index": "a mean over directions, with 2.21 along a, 2.19 across it in the plane of a and b, and 2.19 normal to that of the calculated P2_1/c cell"}, "vCPU_hours": 7.3, "longest_run": "Our DFT code, r²SCAN+rVV10 finite-difference Γ-point phonons with their ground state (20 atoms, 36 k-points): 26 min on 16 vCPUs (AMD EPYC)", "time_is_shared_with": ["r²SCAN+rVV10"]}, {"method": "r²SCAN", "program": "our DFT code", "structure_from": "r²SCAN+D4", "calculation": "the dielectric response", "qualified_as": {"refractive index": "of the electrons alone, at long wavelengths", "birefringence": "of the electrons alone, at long wavelengths; in size"}, "values": {"electronic permittivity": 4.81, "refractive index": 2.19, "birefringence": 0.0329}, "details": {"electronic permittivity": "a mean over directions, with 4.9 along a, 4.78 across it in the plane of a and b, and 4.77 normal to that of the calculated P2_1/c cell", "refractive index": "a mean over directions, with 2.21 along a, 2.19 across it in the plane of a and b, and 2.18 normal to that of the calculated P2_1/c cell"}, "vCPU_hours": 2.2, "longest_run": "Our DFT code, r²SCAN+D4 finite-difference Γ-point phonons with their ground state (20 atoms, 36 k-points): 5.4 min on 16 vCPUs (AMD EPYC)", "time_is_shared_with": ["r²SCAN+D4"]}, {"method": "r²SCAN+D3", "program": "our DFT code", "structure_from": "r²SCAN+D3", "calculation": "the dielectric response", "qualified_as": {"refractive index": "of the electrons alone, at long wavelengths", "birefringence": "of the electrons alone, at long wavelengths; in size"}, "values": {"static permittivity": 30.8, "electronic permittivity": 4.82, "refractive index": 2.2, "birefringence": 0.0327}, "details": {"static permittivity": "a mean over directions, with 29.5 along a, 32.5 across it in the plane of a and b, and 30.3 normal to that of the calculated P2_1/c cell", "electronic permittivity": "a mean over directions, with 4.9 along a, 4.79 across it in the plane of a and b, and 4.77 normal to that of the calculated P2_1/c cell", "refractive index": "a mean over directions, with 2.21 along a, 2.19 across it in the plane of a and b, and 2.18 normal to that of the calculated P2_1/c cell"}, "vCPU_hours": 5.0, "longest_run": "Our DFT code, r²SCAN+D3 DFPT Γ-point phonons, permittivity and Born charges with their ground state (20 atoms, 36 k-points, 144-point k-mesh for the field's response in a reduced basis): 19 min on 16 vCPUs (Intel Xeon)"}, {"method": "r²SCAN+D4", "program": "our DFT code", "structure_from": "r²SCAN+D4", "calculation": "the dielectric response", "values": {"static permittivity": 31.3}, "details": {"static permittivity": "a mean over directions, with 30.1 along a, 32.8 across it in the plane of a and b, and 30.9 normal to that of the calculated P2_1/c cell"}, "vCPU_hours": 2.2, "longest_run": "Our DFT code, r²SCAN+D4 finite-difference Γ-point phonons with their ground state (20 atoms, 36 k-points): 5.4 min on 16 vCPUs (AMD EPYC)", "time_is_shared_with": ["r²SCAN"]}, {"method": "r²SCAN+rVV10", "program": "our DFT code", "structure_from": "r²SCAN+rVV10", "calculation": "the dielectric response", "values": {"static permittivity": 30.7}, "details": {"static permittivity": "a mean over directions, with 29.4 along a, 32.5 across it in the plane of a and b, and 30.2 normal to that of the calculated P2_1/c cell"}, "vCPU_hours": 7.3, "longest_run": "Our DFT code, r²SCAN+rVV10 finite-difference Γ-point phonons with their ground state (20 atoms, 36 k-points): 26 min on 16 vCPUs (AMD EPYC)", "time_is_shared_with": ["r²SCAN"]}], "hybrid functionals": [{"method": "B3LYP", "program": "our DFT code", "structure_from": "B3LYP", "calculation": "the dielectric response", "qualified_as": {"refractive index": "of the electrons alone, at long wavelengths", "birefringence": "of the electrons alone, at long wavelengths; in size"}, "caution": "Some of these results are doubtful; see the notes after them.", "values": {"static permittivity": 33.3, "electronic permittivity": 4.45, "refractive index": 2.11, "birefringence": 0.0291}, "details": {"static permittivity": "a mean over directions, with 33.1 along a, 33.3 across it in the plane of a and b, and 33.4 normal to that of the calculated P2_1/c cell", "electronic permittivity": "a mean over directions, with 4.5 along a, 4.43 across it in the plane of a and b, and 4.4 normal to that of the calculated P2_1/c cell", "refractive index": "a mean over directions, with 2.12 along a, 2.11 across it in the plane of a and b, and 2.1 normal to that of the calculated P2_1/c cell"}, "vCPU_hours": 10.0, "longest_run": "Our DFT code, B3LYP DFPT Γ-point phonons with their ground state (20 atoms, 18 k-points): 21 min on 16 vCPUs (AMD EPYC)"}, {"method": "HSE06", "program": "our DFT code", "structure_from": "HSE06", "calculation": "the dielectric response", "qualified_as": {"refractive index": "of the electrons alone, at long wavelengths", "birefringence": "of the electrons alone, at long wavelengths; in size"}, "caution": "Some of these results are doubtful; see the notes after them.", "values": {"static permittivity": 30.4, "electronic permittivity": 4.46, "refractive index": 2.11, "birefringence": 0.0313}, "details": {"static permittivity": "a mean over directions, with 29.8 along a, 31 across it in the plane of a and b, and 30.4 normal to that of the calculated P2_1/c cell", "electronic permittivity": "a mean over directions, with 4.53 along a, 4.44 across it in the plane of a and b, and 4.42 normal to that of the calculated P2_1/c cell", "refractive index": "a mean over directions, with 2.13 along a, 2.11 across it in the plane of a and b, and 2.1 normal to that of the calculated P2_1/c cell"}, "vCPU_hours": 9.7, "longest_run": "Our DFT code, HSE06 DFPT Γ-point phonons with their ground state (20 atoms, 18 k-points): 22 min on 16 vCPUs (AMD EPYC)"}, {"method": "HSE06+D3", "program": "our DFT code", "structure_from": "HSE06+D3", "calculation": "the dielectric response", "qualified_as": {"refractive index": "of the electrons alone, at long wavelengths", "birefringence": "of the electrons alone, at long wavelengths; in size"}, "caution": "Some of these results are doubtful; see the notes after them.", "values": {"static permittivity": 27.3, "electronic permittivity": 4.5, "refractive index": 2.12, "birefringence": 0.0315}, "details": {"static permittivity": "a mean over directions, with 26.1 along a, 28.7 across it in the plane of a and b, and 26.9 normal to that of the calculated P2_1/c cell", "electronic permittivity": "a mean over directions, with 4.58 along a, 4.47 across it in the plane of a and b, and 4.45 normal to that of the calculated P2_1/c cell", "refractive index": "a mean over directions, with 2.14 along a, 2.11 across it in the plane of a and b, and 2.11 normal to that of the calculated P2_1/c cell"}, "vCPU_hours": 11, "longest_run": "Our DFT code, HSE06+D3 DFPT Γ-point phonons with their ground state (20 atoms, 18 k-points): 27 min on 16 vCPUs (Intel Xeon)"}, {"method": "HSEsol", "program": "our DFT code", "structure_from": "HSEsol", "calculation": "the dielectric response", "qualified_as": {"refractive index": "of the electrons alone, at long wavelengths", "birefringence": "of the electrons alone, at long wavelengths; in size"}, "caution": "Some of these results are doubtful; see the notes after them.", "values": {"static permittivity": 28.4, "electronic permittivity": 4.51, "refractive index": 2.12, "birefringence": 0.0312}, "details": {"static permittivity": "a mean over directions, with 27.5 along a, 29.4 across it in the plane of a and b, and 28.1 normal to that of the calculated P2_1/c cell", "electronic permittivity": "a mean over directions, with 4.58 along a, 4.49 across it in the plane of a and b, and 4.46 normal to that of the calculated P2_1/c cell", "refractive index": "a mean over directions, with 2.14 along a, 2.12 across it in the plane of a and b, and 2.11 normal to that of the calculated P2_1/c cell"}, "vCPU_hours": 11, "longest_run": "Our DFT code, HSEsol DFPT Γ-point phonons with their ground state (20 atoms, 18 k-points): 21 min on 16 vCPUs (AMD EPYC)"}, {"method": "PBE0", "program": "our DFT code", "structure_from": "PBE0", "calculation": "the dielectric response", "qualified_as": {"refractive index": "of the electrons alone, at long wavelengths", "birefringence": "of the electrons alone, at long wavelengths; in size"}, "caution": "Some of these results are doubtful; see the notes after them.", "values": {"static permittivity": 30.3, "electronic permittivity": 4.45, "refractive index": 2.11, "birefringence": 0.0309}, "details": {"static permittivity": "a mean over directions, with 29.7 along a, 31 across it in the plane of a and b, and 30.3 normal to that of the calculated P2_1/c cell", "electronic permittivity": "a mean over directions, with 4.51 along a, 4.43 across it in the plane of a and b, and 4.4 normal to that of the calculated P2_1/c cell", "refractive index": "a mean over directions, with 2.12 along a, 2.1 across it in the plane of a and b, and 2.1 normal to that of the calculated P2_1/c cell"}, "vCPU_hours": 9.4, "longest_run": "Our DFT code, PBE0 DFPT Γ-point phonons with their ground state (20 atoms, 18 k-points): 20 min on 16 vCPUs (AMD EPYC)"}, {"method": "r²SCAN with independent particles and HSE06's gap", "program": "our DFT code", "structure_from": "r²SCAN", "calculation": "an absorption spectrum", "qualified_as": {"electronic permittivity": "a mean over directions"}, "notes": ["r²SCAN misplaces the f levels of La, so the transitions from or to them are unreliable."], "values": {"electronic permittivity": 4.45}, "vCPU_hours": 1.6, "longest_run": "Our DFT code, r²SCAN single point with independent-particle optics (20 atoms, 72 k-points, 114 empty bands): 18 min on 4 vCPUs (Intel Xeon)", "time_is_shared_with": ["r²SCAN with independent particles and HSE06's gap, at 589 nm", "r²SCAN with independent particles and HSE06's gap, at long wavelengths"]}, {"method": "r²SCAN with independent particles and HSE06's gap, at 589 nm", "program": "our DFT code", "structure_from": "r²SCAN", "calculation": "an absorption spectrum", "qualified_as": {"refractive index": "a mean over directions", "birefringence": "in size"}, "notes": ["r²SCAN misplaces the f levels of La, so the transitions from or to them are unreliable."], "values": {"refractive index": 2.16, "birefringence": 0.0278}, "vCPU_hours": 1.6, "longest_run": "Our DFT code, r²SCAN single point with independent-particle optics (20 atoms, 72 k-points, 114 empty bands): 18 min on 4 vCPUs (Intel Xeon)", "time_is_shared_with": ["r²SCAN with independent particles and HSE06's gap", "r²SCAN with independent particles and HSE06's gap, at long wavelengths"]}, {"method": "r²SCAN with independent particles and HSE06's gap, at long wavelengths", "program": "our DFT code", "structure_from": "r²SCAN", "calculation": "an absorption spectrum", "qualified_as": {"refractive index": "a mean over directions", "birefringence": "in size"}, "notes": ["r²SCAN misplaces the f levels of La, so the transitions from or to them are unreliable."], "values": {"refractive index": 2.11, "birefringence": 0.0263}, "vCPU_hours": 1.6, "longest_run": "Our DFT code, r²SCAN single point with independent-particle optics (20 atoms, 72 k-points, 114 empty bands): 18 min on 4 vCPUs (Intel Xeon)", "time_is_shared_with": ["r²SCAN with independent particles and HSE06's gap", "r²SCAN with independent particles and HSE06's gap, at 589 nm"]}, {"method": "r²SCAN0", "program": "our DFT code", "structure_from": "r²SCAN0", "calculation": "the dielectric response", "qualified_as": {"refractive index": "of the electrons alone, at long wavelengths", "birefringence": "of the electrons alone, at long wavelengths; in size"}, "caution": "Some of these results are doubtful; see the notes after them.", "values": {"static permittivity": 28.5, "electronic permittivity": 4.28, "refractive index": 2.07, "birefringence": 0.03}, "details": {"static permittivity": "a mean over directions, with 27.4 along a, 30 across it in the plane of a and b, and 28.1 normal to that of the calculated P2_1/c cell", "electronic permittivity": "a mean over directions, with 4.35 along a, 4.26 across it in the plane of a and b, and 4.24 normal to that of the calculated P2_1/c cell", "refractive index": "a mean over directions, with 2.09 along a, 2.06 across it in the plane of a and b, and 2.06 normal to that of the calculated P2_1/c cell"}, "vCPU_hours": 13, "longest_run": "Our DFT code, r²SCAN0 DFPT Γ-point phonons with their ground state (20 atoms, 18 k-points): 25 min on 16 vCPUs (AMD EPYC)"}, {"method": "r²SCANh", "program": "our DFT code", "structure_from": "r²SCANh", "calculation": "the dielectric response", "qualified_as": {"refractive index": "of the electrons alone, at long wavelengths", "birefringence": "of the electrons alone, at long wavelengths; in size"}, "caution": "Some of these results are doubtful; see the notes after them.", "values": {"static permittivity": 30.5, "electronic permittivity": 4.56, "refractive index": 2.13, "birefringence": 0.0315}, "details": {"static permittivity": "a mean over directions, with 29.5 along a, 31.9 across it in the plane of a and b, and 30.1 normal to that of the calculated P2_1/c cell", "electronic permittivity": "a mean over directions, with 4.63 along a, 4.53 across it in the plane of a and b, and 4.51 normal to that of the calculated P2_1/c cell", "refractive index": "a mean over directions, with 2.15 along a, 2.13 across it in the plane of a and b, and 2.12 normal to that of the calculated P2_1/c cell"}, "vCPU_hours": 12, "longest_run": "Our DFT code, r²SCANh DFPT Γ-point phonons with their ground state (20 atoms, 18 k-points): 23 min on 16 vCPUs (AMD EPYC)"}]}, "notes_on_the_results": {"notes_on_several_methods": [{"methods": ["B3LYP", "HSE06", "HSE06+D3", "HSEsol", "PBE0", "r²SCAN0", "r²SCANh"], "note": "The field's k-mesh was a little too coarse. So the response is corrected by two thirds of the change that r²SCAN shows from that mesh to a converged one, since HSE06's electronic permittivity changed by about that share in our tests."}]}}